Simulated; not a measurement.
{"step": "Al(N(CH3)2)3Cl* → Al(N(CH3)2)2Cl* + N(CH3)2*", "face": "Al₃Sc(111)", "about": "Part of a network of reactions for the thermal atomic layer deposition of Al3Sc on itself. The slab was cut from the crystal at rev-vdW-DF2's lattice (a = 4.094 Å), and is 7.3 Å thick, with its lowest 50% of atoms held and Al and Sc outermost. In rev-vdW-DF2 it had the lowest surface energy of 9 endings of 5 low-index faces that aren't polar, each in its smallest cell, at chemical potentials midway between those of the film's equilibria with its two neighbouring solids. In rev-vdW-DF2's tests of this slab with Cl, CO and an adatom, a finer k-mesh than the energies' moved an energy of adsorption by up to 0.03 eV (2.3%), a wider cell (where the site was the same) by 0.04 eV (2.8%), and more held layers by 0.11 eV (7.6%), where the percentages are of those energies' mean size.", "method": "Plane-wave PAW DFT in our DFT code. rev-vdW-DF2 made the structures and vibrations, from starts that learned potentials proposed, and r²SCAN+rVV10, optB88-vdW and RPBE are single points on those structures. optB88-vdW is close kin to rev-vdW-DF2, so their agreement shows little, and RPBE has no dispersion, so it binds large fragments too weakly. A star marks what is adsorbed. Each fragment is alone in its cell on a clean face, where a film that grows is crowded and rough. Energies are electronic, with no zero-point energy unless they say so. The slab is Al84Sc28, with its lowest 56 atoms held, in a cell of 2.03 nm² by 25 Å, with a dipole correction. Its k-mesh is 2×2 shifted for structures and 2×2 shifted for energies, which are extrapolated from a Gaussian smearing of 0.2 eV. Each energy had a search for lower electronic states. rev-vdW-DF2's also tested for a magnet, and the other methods have spin only where it found one. Wavenumbers are with the slab held still, so by the reduced mass the stretch of a bond to one of its atoms is too low, by up to about half where that atom is much the lighter. Reactants and products are each at their lowest found, and apart, from runs that aren't among those timed here. Atoms count as bonded within 1.22 times the sum of their covalent radii plus 0.1 Å, and hollows of different stacking aren't told apart.", "search": "The learned potential PET-MAD began 18 scans and 40 guesses with the bonds half made, and refined the lowest, which it also tried at 24 other places. Another learned potential climbed from 32 copies of the lowest tops. DFT tried 2 of the lowest paths, and a lower one may exist. Moves between sites and conformers are taken to be faster than the step. One calculator jumped between all these structures, which is the likely cause of any warning on its trajectory's energy.", "known_errors": ["Against 15 barriers of small molecules on Ru, Rh, Ir and NiAl, derived from measurements (three are those of functionals that match molecular beams, one of them RPBE), the mean absolute error was 0.41 eV (46% of the mean size) in rev-vdW-DF2, 0.50 (55%) in r²SCAN+rVV10, 0.35 (39%) in optB88-vdW and 0.16 (18%) in RPBE. On average rev-vdW-DF2 put the 7 from the gas 0.56 eV (77%) too low, the 5 splittings on the surface 0.29 eV (31%) too low and the 3 recombinations 0.28 eV (22%) too high. In rev-vdW-DF2, 29 differences between them of over 0.2 eV (0.87 on average) were 58% off, and 86% had the right sign. So rev-vdW-DF2 missed our pass mark (0.2 eV and 25%, with differences under 50% off and 85% right in sign). RPBE met it. Trends between faces are barely tested. No measured case had a halogen, a precursor or a large ligand, or was on Mo or a silicide.", "In all 26 whole reactions that were checked against tabulated enthalpies (of metal halides, carbonyls and RuO₄), all four methods put the way from the gaseous precursor to the film too far uphill, by a mean 1.6 to 1.9 eV a molecule (47% to 57% of the mean size). Their spread doesn't show this error, and how it's shared among the steps is unknown.", "A random 162 steps were searched again on PET-MAD alone, about three times as hard and from another seed. In rev-vdW-DF2 its top was over 0.1 eV lower (about 14% of a typical barrier) in 24, and that much higher in 11. Only 10 of the lower ones were converged saddles that lead to the products, and those were at most 0.5 eV lower.", "As a test of the program alone, VASP made r²SCAN+rVV10 single points on the same structures for 1099 steps of smaller fragments without spin. Its barriers differed from our DFT code's by a mean 0.004 eV (0.6% of their mean size), and by at most 0.03."], "outcome": "The top is a saddle that was converged on DFT's forces, with a negative curvature along its mode. DFT relaxations from its two sides gave the structures before and after it. Those could stop at 0.05 eV/Å, so either may be a shelf and no true minimum.", "top_above_the_reactants_eV": {"rev-vdW-DF2": 0.63, "r²SCAN+rVV10": 0.61, "optB88-vdW": 0.73, "RPBE": 0.68, "range": "0.12 eV, 18% of their mean size (0.12 eV without RPBE)"}, "reaction_energy_eV": {"rev-vdW-DF2": -0.04, "r²SCAN+rVV10": -0.05, "optB88-vdW": 0.03, "RPBE": -0.3, "range": "0.33 eV, 314% of their mean size (0.08 eV without RPBE)", "signs": "too near zero to tell"}, "rates": {"about": "By transition-state theory, at kT/h over the highest in free energy of the top and the two sides, with no tunnelling, diffusion or count of equivalent paths. Where two fragments meet, a constant is per site, and is to be multiplied by both coverages. The adsorbate's atoms vibrate harmonically on a rigid slab, with imaginary modes and those under 50 cm⁻¹ raised to that, which understates the entropy of what is loosely bound.", "°C": [200, 300, 400], "forward": {"rev-vdW-DF2_zero_point_change_to_the_top_eV": -0.08, "rev-vdW-DF2_prefactor_over_the_top_at_300_°C_per_s": "1.8e+13", "log10_rate_constant_per_s": {"rev-vdW-DF2": [7.4, 8.5, 9.3], "r²SCAN+rVV10": [7.5, 8.6, 9.4], "optB88-vdW": [6.3, 7.6, 8.5], "RPBE": [6.9, 8.0, 8.9], "range": [1.2, 1.0, 0.9], "range_without_RPBE": [1.2, 1.0, 0.9]}}, "backward": {"rev-vdW-DF2_zero_point_change_to_the_top_eV": 0.0, "rev-vdW-DF2_prefactor_over_the_top_at_300_°C_per_s": "5.9e+11", "log10_rate_constant_per_s": {"rev-vdW-DF2": [4.7, 6.0, 6.8], "r²SCAN+rVV10": [4.7, 5.9, 6.8], "optB88-vdW": [4.4, 5.7, 6.6], "RPBE": [1.4, 3.2, 4.4], "range": [3.3, 2.8, 2.4], "range_without_RPBE": [0.3, 0.3, 0.2]}}}, "in_rev-vdW-DF2": {"apart": {"Al(N(CH3)2)3Cl*": "N to 1 Al (×3)", "Al(N(CH3)2)2Cl*": "Al to 2 Al and 1 Sc; N to 1 Sc; N to 1 Al", "N(CH3)2*": "N to 1 Al and 1 Sc"}, "along_the_path": {"before": {"eV_against_the_top_on_the_structures_mesh": -0.6, "parting_Al1–N6_Å": 1.95, "bonded": "Al to 2 Al and 1 Sc; N to 1 Al (×2); N to 1 Sc"}, "top": {"eV_against_the_top_on_the_structures_mesh": 0.0, "parting_Al1–N6_Å": 2.58, "bonded": "Al to 2 Al and 1 Sc; N to 1 Al and 1 Sc; C to 1 Sc; N to 1 Al; N to 1 Sc"}, "after": {"eV_against_the_top_on_the_structures_mesh": -0.28, "parting_Al1–N6_Å": 3.51, "bonded": "Al to 2 Al and 1 Sc; N to 1 Al and 1 Sc; C to 1 Sc; H to 1 Sc; N to 1 Al; N to 1 Sc"}}, "at_the_top": {"bonds_to_the_slab_Å": {"Al1–Al(s)": [2.77, 2.85], "Al1–Sc(s)": [3.09], "N6–Al(s)": [2.06], "N6–Sc(s)": [2.62], "C7–Sc(s)": [2.69], "N15–Al(s)": [2.07], "N24–Sc(s)": [2.37]}, "own_bonds_Å": {"C2–N6": 1.48, "N6–C7": 1.46, "Al1–N15": 1.95, "C11–N15": 1.48, "N15–C16": 1.48, "Al1–N24": 1.92, "C20–N24": 1.48, "N24–C25": 1.48, "Al1–Cl29": 2.18}, "bader_charge_e": -1.27, "bader_charges_e": {"Al1": 2.12, "C2": 0.26, "N6": -1.39, "C7": 0.26, "C11": 0.28, "N15": -1.5, "C16": 0.28, "C20": 0.3, "N24": -1.39, "C25": 0.29, "Cl29": -0.8}, "work_function_eV": {"clean": 4.43, "with_it": 4.11}, "d_band_centre_of_the_bonded_atoms_when_clean_eV": 1.96, "largest_move_of_a_slab_atom_Å": 0.3, "wavenumbers_cm-1": "133i 57 68 74 106 125 144 150 155 170 176 192 193 201 206 222 235 245 247 261 277 286 295 309 335 368 381 416 437 461 477 526 561 869 883 885 1004 1005 1008 1063 1065 1070 1075 1080 1085 1105 1123 1127 1181 1191 1194 1369 1373 1377 1378 1394 1401 1405 1407 1411 1420 1426 1430 1435 1440 1444 1449 1453 1473 2619 2836 2874 2879 2883 2899 2924 2931 2936 2945 2951 2953 2974 2986 2998 3012 3022 3035", "structure_Å": "Al1 0.00 0.00 2.52; C2 0.17 -3.25 2.60; H3 0.60 -4.27 2.56; H4 0.06 -2.96 3.66; H5 -0.82 -3.29 2.13; N6 1.04 -2.28 1.90; C7 2.36 -2.38 2.52; H8 3.04 -1.58 2.18; H9 2.30 -2.35 3.62; H10 2.87 -3.37 2.30; C11 0.63 2.80 2.99; H12 1.36 3.62 2.85; H13 0.49 2.63 4.07; H14 -0.31 3.13 2.54; N15 1.14 1.58 2.33; C16 2.52 1.39 2.84; H17 3.15 2.25 2.54; H18 2.52 1.34 3.94; H19 2.97 0.47 2.45; C20 -2.45 1.49 3.10; H21 -2.21 1.49 4.18; H22 -3.55 1.48 2.99; H23 -2.09 2.42 2.64; N24 -1.89 0.30 2.42; C25 -2.60 -0.86 3.01; H26 -3.68 -0.80 2.78; H27 -2.24 -1.81 2.59; H28 -2.47 -0.89 4.11; Cl29 0.37 -0.52 4.60; Sc(s) -1.83 0.41 0.05; Al(s) 0.43 -1.38 0.15; Al(s) 0.97 1.47 0.27; Sc(s) 2.51 -3.31 0.00"}}, "notes": ["Whatever has over nine atoms other than H is in a wider cell than the rest. Each energy is taken against its own cell's clean slab."], "run_times": ["a search for a fragment's poses with the learned potential PET-MAD (141 atoms): 1,376 s on 16 vCPUs (Intel Xeon).", "a search for a step's saddles with the learned potential PET-MAD (141 atoms): 770 s on 16 vCPUs (AMD EPYC).", "rev-vdW-DF2 search for a saddle and its ends in our DFT code, with the learned potential PET-MAD choosing the steps (141 atoms): 13,194 s on 16 vCPUs (Intel Xeon).", "rev-vdW-DF2 relaxation of a slab in our DFT code (112 atoms): 53 s on 16 vCPUs (AMD EPYC).", "rev-vdW-DF2 single point on a slab in our DFT code, with a search for lower electronic states, 3 runs (112 to 141 atoms): 30 to 324 s each on 16 vCPUs (AMD EPYC).", "r²SCAN+rVV10 single point on a slab in our DFT code, with a search for lower electronic states, 2 runs (112 to 141 atoms): 125 to 126 s each on 16 vCPUs (AMD EPYC).", "optB88-vdW single point on a slab in our DFT code, with a search for lower electronic states, 2 runs (112 to 141 atoms): 43 to 63 s each on 16 vCPUs (AMD EPYC).", "RPBE single point on a slab in our DFT code, with a search for lower electronic states, 2 runs (112 to 141 atoms): 31 to 88 s each on 16 vCPUs (AMD EPYC, Intel Xeon).", "searches for saddles and their ends with a learned potential, and not DFT (141 atoms): 14 s on one shared H100.", "rev-vdW-DF2 force constants of an adsorbate by finite differences in our DFT code, 5 runs (141 atoms): 817 to 2,802 s each on 16 vCPUs (AMD EPYC, Intel Xeon)."]}